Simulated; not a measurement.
{"series": "Permittivity and gap: Ruddlesden–Popper Sr₃M₂O₇, as a (001) film at 0% biaxial strain", "what_changes": "M", "about": "These values are gathered from the members' own records, and the series may have further members that aren't given here. A pair of members is compared in the methods that have both. The methods disagree on it if two put it in opposite orders, each by more than any stated margin, and it's otherwise too close to tell if one is within that margin. Signs are counted likewise. A percentage is null where the mean size is within the margin. Agreement between methods doesn't show that they're right.", "quantities": [{"quantity": "1000 over the static permittivity normal to the film", "methods_and_checks": [{"for": ["Hf", "Zr"], "about": "DFT in VASP at 0 K, in small ordered cells, from structures that the learned potential PET-MAD proposed. Each functional has its own relaxations. A ferroelectric cell's permittivity is that of one frozen domain. So a dopant or strain that makes it more polar can lower it here, and yet raise it at room temperature, by bringing the Curie point nearer. No such permittivity has a check against measurements. Of the checks against measurements that bear on such cells, r²SCAN+rVV10 passed 2 and missed 1, as the members' records say."}, {"for": ["Ti"], "about": "DFT in VASP at 0 K, in small ordered cells, from structures that the learned potential PET-MAD proposed. Each functional has its own relaxations. A ferroelectric cell's permittivity is that of one frozen domain. So a dopant or strain that makes it more polar can lower it here, and yet raise it at room temperature, by bringing the Curie point nearer. No such permittivity has a check against measurements. Of the checks against measurements that bear on such cells, r²SCAN+rVV10 passed 2 and missed 3, as the members' records say."}], "members": [{"member": "Hf", "note": "By formal charges, its ions' shifts give a polarisation in µC/cm² of 4 in r²SCAN+rVV10, 5.4 in PBEsol and 5.7 in the LDA.", "r²SCAN+rVV10": 59.8, "PBEsol": 56.4, "LDA": 59.0}, {"member": "Ti", "r²SCAN+rVV10": 35.8, "PBEsol": 34.0, "LDA": 37.1}, {"member": "Zr", "note": "By formal charges, its ions' shifts give a polarisation in µC/cm² of 5.5 in r²SCAN+rVV10, 6.6 in PBEsol and 6.9 in the LDA.", "r²SCAN+rVV10": 55.0, "PBEsol": 52.2, "LDA": 55.0}], "agreement": {"margin": 0.6, "all methods": {"on_each_member's_sign": {"agree": 3, "disagree": 0}, "on_each_pair's_order": {"agree": 3, "disagree": 0}}, "PBEsol against r²SCAN+rVV10": {"on_each_member's_sign": {"agree": 3, "disagree": 0}, "on_each_pair's_order": {"agree": 3, "disagree": 0}, "mean_difference": -2.67, "mean_absolute_difference_as_percent_of_the_mean_size": 5.3, "mean_absolute_difference_in_changes_between_members_as_percent_of_their_mean_size": 6.7}, "LDA against r²SCAN+rVV10": {"on_each_member's_sign": {"agree": 3, "disagree": 0}, "on_each_pair's_order": {"agree": 3, "disagree": 0}, "mean_difference": 0.167, "mean_absolute_difference_as_percent_of_the_mean_size": 1.4, "mean_absolute_difference_in_changes_between_members_as_percent_of_their_mean_size": 8.8}}}, {"quantity": "1000 over the mean static permittivity", "methods_and_checks": [{"for": ["Hf", "Zr"], "about": "DFT in VASP at 0 K, in small ordered cells, from structures that the learned potential PET-MAD proposed. Each functional has its own relaxations. A ferroelectric cell's permittivity is that of one frozen domain. So a dopant or strain that makes it more polar can lower it here, and yet raise it at room temperature, by bringing the Curie point nearer. No such permittivity has a check against measurements. Of the checks against measurements that bear on such cells, r²SCAN+rVV10 passed 2 and missed 1, as the members' records say."}, {"for": ["Ti"], "about": "DFT in VASP at 0 K, in small ordered cells, from structures that the learned potential PET-MAD proposed. Each functional has its own relaxations. A ferroelectric cell's permittivity is that of one frozen domain. So a dopant or strain that makes it more polar can lower it here, and yet raise it at room temperature, by bringing the Curie point nearer. No such permittivity has a check against measurements. Of the checks against measurements that bear on such cells, r²SCAN+rVV10 passed 2 and missed 3, as the members' records say."}], "members": [{"member": "Hf", "note": "By formal charges, its ions' shifts give a polarisation in µC/cm² of 4 in r²SCAN+rVV10, 5.4 in PBEsol and 5.7 in the LDA.", "r²SCAN+rVV10": 42.1, "PBEsol": 40.1, "LDA": 43.1}, {"member": "Ti", "r²SCAN+rVV10": 9.9, "PBEsol": 7.2, "LDA": 11.1}, {"member": "Zr", "note": "By formal charges, its ions' shifts give a polarisation in µC/cm² of 5.5 in r²SCAN+rVV10, 6.6 in PBEsol and 6.9 in the LDA.", "r²SCAN+rVV10": 37.5, "PBEsol": 35.6, "LDA": 39.3}], "agreement": {"margin": 0.5, "all methods": {"on_each_member's_sign": {"agree": 3, "disagree": 0}, "on_each_pair's_order": {"agree": 3, "disagree": 0}}, "PBEsol against r²SCAN+rVV10": {"on_each_member's_sign": {"agree": 3, "disagree": 0}, "on_each_pair's_order": {"agree": 3, "disagree": 0}, "mean_difference": -2.2, "mean_absolute_difference_as_percent_of_the_mean_size": 7.4, "mean_absolute_difference_in_changes_between_members_as_percent_of_their_mean_size": 2.5}, "LDA against r²SCAN+rVV10": {"on_each_member's_sign": {"agree": 3, "disagree": 0}, "on_each_pair's_order": {"agree": 3, "disagree": 0}, "mean_difference": 1.33, "mean_absolute_difference_as_percent_of_the_mean_size": 4.5, "mean_absolute_difference_in_changes_between_members_as_percent_of_their_mean_size": 2.5}}}, {"quantity": "the permittivity between fields of ±1 MV/cm normal to the film", "methods_and_checks": [{"for": ["Hf", "Zr"], "about": "DFT in VASP at 0 K, in small ordered cells, from structures that the learned potential PET-MAD proposed. Each functional has its own relaxations. For such cells it has no check against measurements."}, {"for": ["Ti"], "about": "DFT in VASP at 0 K, in small ordered cells, from structures that the learned potential PET-MAD proposed. Each functional has its own relaxations. Of the checks against measurements that bear on such cells, r²SCAN+rVV10 passed none and missed 1, as the members' records say."}], "members": [{"member": "Hf", "r²SCAN+rVV10": 16.7, "PBEsol": 17.7, "LDA": 17.0}, {"member": "Ti", "r²SCAN+rVV10": 27.9, "PBEsol": 29.5, "LDA": 27.0}, {"member": "Zr", "r²SCAN+rVV10": 18.2, "PBEsol": 19.1, "LDA": 18.2}], "agreement": {"margin": 0.8, "all methods": {"on_each_member's_sign": {"agree": 3, "disagree": 0}, "on_each_pair's_order": {"agree": 3, "disagree": 0}}, "PBEsol against r²SCAN+rVV10": {"on_each_member's_sign": {"agree": 3, "disagree": 0}, "on_each_pair's_order": {"agree": 3, "disagree": 0}, "mean_difference": 1.17, "mean_absolute_difference_as_percent_of_the_mean_size": 5.6, "mean_absolute_difference_in_changes_between_members_as_percent_of_their_mean_size": 6.2}, "LDA against r²SCAN+rVV10": {"on_each_member's_sign": {"agree": 3, "disagree": 0}, "on_each_pair's_order": {"agree": 3, "disagree": 0}, "mean_difference": -0.2, "mean_absolute_difference_as_percent_of_the_mean_size": 1.9, "mean_absolute_difference_in_changes_between_members_as_percent_of_their_mean_size": 10.7}}}, {"quantity": "the gap, in eV", "methods_and_checks": ["DFT in VASP at 0 K, in small ordered cells, from structures that the learned potential PET-MAD proposed. Each functional has its own relaxations, but for the hybrids and any G₀W₀, which are on the r²SCAN+rVV10 structures. Of the checks against measurements that bear on such cells, HSE06 passed 1 and missed none, as the members' records say."], "members": [{"member": "Hf", "r²SCAN+rVV10": 4.8, "PBEsol": 4.2, "LDA": 4.17, "HSE06": 5.88, "dielectric-dependent hybrid": 6.51}, {"member": "Ti", "r²SCAN+rVV10": 2.35, "PBEsol": 1.92, "LDA": 1.91, "HSE06": 3.47, "dielectric-dependent hybrid": 3.61}, {"member": "Zr", "r²SCAN+rVV10": 4.34, "PBEsol": 3.78, "LDA": 3.8, "HSE06": 5.4, "dielectric-dependent hybrid": 5.96}], "agreement": {"margin": 0.02, "all methods": {"on_each_member's_sign": {"agree": 3, "disagree": 0}, "on_each_pair's_order": {"agree": 3, "disagree": 0}}, "PBEsol against r²SCAN+rVV10": {"on_each_member's_sign": {"agree": 3, "disagree": 0}, "on_each_pair's_order": {"agree": 3, "disagree": 0}, "mean_difference": -0.53, "mean_absolute_difference_as_percent_of_the_mean_size": 13.8, "mean_absolute_difference_in_changes_between_members_as_percent_of_their_mean_size": 6.9}, "LDA against r²SCAN+rVV10": {"on_each_member's_sign": {"agree": 3, "disagree": 0}, "on_each_pair's_order": {"agree": 3, "disagree": 0}, "mean_difference": -0.537, "mean_absolute_difference_as_percent_of_the_mean_size": 14.0, "mean_absolute_difference_in_changes_between_members_as_percent_of_their_mean_size": 7.8}, "HSE06 against r²SCAN+rVV10": {"on_each_member's_sign": {"agree": 3, "disagree": 0}, "on_each_pair's_order": {"agree": 3, "disagree": 0}, "mean_difference": 1.09, "mean_absolute_difference_as_percent_of_the_mean_size": 28.4, "mean_absolute_difference_in_changes_between_members_as_percent_of_their_mean_size": 2.4}, "dielectric-dependent hybrid against r²SCAN+rVV10": {"on_each_member's_sign": {"agree": 3, "disagree": 0}, "on_each_pair's_order": {"agree": 3, "disagree": 0}, "mean_difference": 1.53, "mean_absolute_difference_as_percent_of_the_mean_size": 39.9, "mean_absolute_difference_in_changes_between_members_as_percent_of_their_mean_size": 18.4}}}]}